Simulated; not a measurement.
{"formula": "BaZnP2O7", "space_group": "P-1", "property": "the electronic and static permittivities, Born charges and optical vibrations at Γ", "method": {"name": "the dielectric response, starting from the crystal as relaxed in HSE06+D3", "program": "our DFT code", "run_in": "HSE06+D3", "as_run": ["Our DFT code calculated the response to a field and the vibrations at Γ by perturbation theory in HSE06+D3, for the relaxed crystal. The force constants come from a coarser k-mesh than usual, and are corrected by the change that r²SCAN shows between the two."], "by_quantity": ["birefringence: HSE06+D3, of the electrons alone, at long wavelengths; in size", "refractive index: HSE06+D3, of the electrons alone, at long wavelengths"], "in_general": "Perturbation theory gives the electronic permittivity and, except in most magnets, the Born charges. Where it can't take the ground state's functional, another stands in. Harmonic vibrations give the ions' part. Against measurements, r²SCAN's electronic permittivity was typically 5% off (HSE06's 2%), at worst 31% high or 66% low, and the top frequency 3%. Across 120 crystals, r²SCAN's static permittivity was typically 4% off below 20, and 21% above. Our DFT code gives the electrons' response and force constants. A repeat uses VASP. Our own scripts take slopes where runs give only forces or Berry phases, impose symmetry and sum rules, find the modes, and apply Gonze and Lee's formulas."}, "notes": ["Our DFT code calculated the response to a field and the vibrations at Γ by perturbation theory in HSE06+D3, for the relaxed crystal. The force constants come from a coarser k-mesh than usual, and are corrected by the change that r²SCAN shows between the two."], "structure": {"cell": {"a": 5.293, "b": 7.245, "c": 7.522, "alpha": 102.53, "beta": 92.32, "gamma": 94.16}, "sites": [["Ba", "2i", 0.2035, 0.2758, 0.4306], ["Zn", "2i", 0.2017, 0.1129, 0.8944], ["P", "2i", 0.2967, 0.7692, 0.2886], ["P", "2i", 0.2933, 0.6846, 0.9009], ["O", "2i", 0.0671, 0.8868, 0.3], ["O", "2i", 0.1087, 0.8413, 0.9058], ["O", "2i", 0.2147, 0.5136, 0.7561], ["O", "2i", 0.2702, 0.625, 0.0932], ["O", "2i", 0.295, 0.6523, 0.4311], ["O", "2i", 0.4342, 0.2332, 0.1038], ["O", "2i", 0.4573, 0.1064, 0.7014]], "relaxed_in": "HSE06+D3", "starting_structure": "a measured one from the Crystallography Open Database"}, "values": {"electronic_permittivity": 2.79, "static_permittivity": 8.7, "refractive_index": 1.67, "birefringence": 0.042, "lowest_optical_vibration_at_Γ_in_cm⁻¹": 56, "highest_vibration_at_Γ_without_the_longitudinal_shift_in_cm⁻¹": 1247, "highest_vibration_at_Γ_with_the_longitudinal_shift_in_cm⁻¹": 1291}, "notes_on_the_results": {"notes": ["Electronic permittivity ε∞, with the ions held: principal values of 2.71, 2.81 and 2.85, with a mean of 2.79. Well below the gap and above the vibrations, the mean gives a refractive index of 1.670, and the birefringence is 0.042.", "Born charges in e, as means over directions, with their range over an element's sites: Ba +2.80, Zn +2.29, P +3.45 to +3.49, O −1.81 to −1.64.", "Static permittivity, with the ions free and the cell held: principal values of 6.81, 8.66 and 10.5, with a mean of 8.66. Of the 5.87 that the ions add to the mean, 0.97 comes from the vibration at 71 cm⁻¹ (kinetic energy 48% Ba, 25% O and 19% Zn), 0.81 from that at 146 cm⁻¹ (50% O, 23% Ba, 16% P and 12% Zn) and 0.72 from that at 122 cm⁻¹ (63% O, 19% Zn and 14% P). The polar vibrations' mean frequency, weighted by what each adds and taken over inverse squares, is 123 cm⁻¹.", "Optical vibrations at Γ, without the longitudinal shift, run from 56 to 1247 cm⁻¹, and number 63. The lowest one's kinetic energy is 45% Ba, 24% Zn and 23% O, and the highest one's 57% O and 43% P. With the field that a long polar wave brings, the highest frequency in any direction is 1291 cm⁻¹."]}, "run_times": {"this_calculation": ["Our DFT code, HSE06+D3 DFPT Γ-point phonons with their ground state (22 atoms, 18 k-points): 16 min on 16 vCPUs (AMD EPYC).", "Our DFT code, r²SCAN DFPT Γ-point phonons with their ground state, 2 runs (22 atoms): 25 s (18 k-points) and 31 s (36 k-points) on 16 vCPUs (AMD EPYC).", "Our DFT code, HSE06 single point (22 atoms, 12 k-points): 25 s on 16 vCPUs (AMD EPYC).", "Our DFT code, HSE06 DFPT permittivity and Born charges with their ground state (22 atoms, 12 k-points): 6.9 min on 16 vCPUs (AMD EPYC).", "Together these used 6.6 vCPU-hours."]}}